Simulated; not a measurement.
{"formula": "TiCoSb", "space_group": "F-43m", "property": "infrared spectrum", "method": {"name": "r²SCAN, from the harmonic vibrations at Γ and the Born charges", "program": "dft", "known_error": "In our tests of r²SCAN on 200 measured infrared and Raman lines of 41 crystals, half of the frequencies were within 1.6% and nine in ten within 7%, soft ones worst, but no intensity was compared with a measurement."}, "notes": ["By symmetry, the optical modes are 2T2, seen in both Raman and infrared spectra.", "The lines are at their harmonic, transverse frequencies. Stability away from Γ wasn't calculated. Intensities are areas, averaged over directions and for a mole of the formula as it's written. A relative one has the largest as 100. Only the main shares of the kinetic energy are given.", "The values leave out spin–orbit coupling.", "The remaining notes are on the crystal's structure and ground state.", "The gap in r²SCAN is typically 20 to 30% too narrow, by our tests."], "values": {"infrared_active_lines": 2, "strongest_line_cm-1": 261, "its_intensity_km_per_mol": 2142, "total_intensity_km_per_mol": 2210, "highest_polar_longitudinal_frequency_cm-1": 329, "lines": [{"frequency_cm-1": 237, "symmetry": "T2", "relative_intensity": 3, "raman_active": true, "kinetic_energy": "Sb 45%, Ti 36%, Co 18%"}, {"frequency_cm-1": 261, "symmetry": "T2", "relative_intensity": 100, "raman_active": true, "kinetic_energy": "Co 56%, Ti 43%"}]}, "structure": {"cell": {"a": 5.853}, "sites": [["Ti", "4a", 0, 0, 0], ["Co", "4c", 0.25, 0.25, 0.25], ["Sb", "4b", 0.5, 0.5, 0.5]], "relaxed_in": "r²SCAN", "starting_structure": "a calculated one from the Materials Project"}, "ground_state": {"method": "r²SCAN", "program": "dft", "energy_above_hull_meV_per_atom": 0, "magnetic_order": "none"}, "notes_on_the_results": {"notes": ["The Born charges, as means over directions and each element's atoms, are 3.22 for Ti, −5.42 for Co and 2.20 for Sb. A flat surface's strongest phonon polariton, at which the permittivity is −1, lies at 326 cm⁻¹."]}, "run_times": {"this_property": ["r²SCAN DFPT Γ-point phonons, permittivity and Born charges with their ground state (3 atoms, 7×7×7 k-mesh, 8×8×8 k-mesh for the field's response in a reduced basis): 70 s on 4 vCPUs (AMD EPYC)."]}}